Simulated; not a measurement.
{"formula": "Ag2Mo2O7", "space_group": "P-1", "property": "point defect", "of": {"defect": "Ag vacancy", "site": ["Ag", "2i", 0.2061, 0.2135, 0.2255]}, "method": {"name": "r²SCAN supercell at one k-point, searched from several starting structures in PBEsol, corrected for its size, and set against HSE06's band edges", "program": "VASP 6.6.1, with our DFT code for the band edges and the permittivity, and pydefect 0.10.1 for the correction", "known_error": "This sort of defect wasn't checked systematically, but donors' levels deeper than 0.1 eV were 0.4 eV from measured ones on average, and anion vacancies' 0.6 eV, and localised holes were up to 0.8 eV too deep; formation energies were 0.5 eV off for Schottky and Frenkel pairs, nearly all in halides, and a like calculation of neutral oxygen vacancies was 0.8 eV off."}, "notes": ["In such a compound of Mo, HSE06's gap may be too wide as well as too narrow, and the levels' depths err with it. The edges' error also passes into the formation energies of charged states, and of those with a shallow or localised carrier.", "The remaining notes are on the crystal's structure and ground state.", "r²SCAN puts Cu's and Ag's filled d levels too high, so such a compound's gap is typically 0.8 to 1.5 eV too narrow, and can close."], "caution": "Some of these results are doubtful; see the notes after them.", "values": {"host_band_gap_eV": 3.08, "stable_charges": [0, -1], "further_charges_may_be_stable": true, "transition_levels": [{"charges": "0/-1", "above_valence_band_eV": 0.56, "below_conduction_band_eV": 2.53, "kind": "hole localised at the defect"}], "formation_energy_with_fermi_level_at_valence_band_top_eV": {"0": 1.38, "-1": 1.94}, "formation_energy_with_fermi_level_in_mid_gap_eV": 0.4, "growth_for_these_energies": {"chemical_potentials_from_elements_at_0_K_eV": {"Ag": 0.0}, "in_equilibrium_with": ["elemental Ag", "solid Ag₄Mo₅O₁₇ (structure by analogy)"]}, "unpaired_electrons": {"0": 1, "-1": 0}, "capture_of_a_carrier": {"charge_before": 0, "captures": "electron", "zero_phonon_line_eV": 2.53, "relaxation_energy_eV": 0.63, "mean_phonon_energy_meV": 57, "huang_rhys_factor": null, "classical_barrier_to_nonradiative_capture_eV": 1.43, "emission_peak_if_radiative_eV": 1.9, "emission_width_at_300_K_eV": 0.5}}, "structure": {"cell": {"a": 6.07, "b": 7.523, "c": 7.672, "alpha": 111.51, "beta": 92.5, "gamma": 113.14}, "sites": [["Ag", "2i", 0.2061, 0.2135, 0.2255], ["Ag", "2i", 0.2266, 0.7286, 0.5428], ["Mo", "2i", 0.2408, 0.7295, 0.0433], ["Mo", "2i", 0.3293, 0.3247, 0.7472], ["O", "2i", 0.075, 0.3789, 0.8928], ["O", "2i", 0.1388, 0.7502, 0.8383], ["O", "2i", 0.1669, 0.0537, 0.6667], ["O", "2i", 0.2501, 0.3902, 0.5647], ["O", "2i", 0.3571, 0.6409, 0.2682], ["O", "2i", 0.374, 0.9904, 0.2174], ["O", "2i", 0.4955, 0.3347, 0.0329]], "relaxed_in": "r²SCAN", "starting_structure": "a measured one from the Crystallography Open Database"}, "ground_state": {"method": "r²SCAN", "program": "our DFT code", "energy_above_hull_meV_per_atom": 0, "magnetic_order": "none"}, "notes_on_the_results": {"notes": ["Charges from +1 to −1 were calculated, in a supercell of 88 atoms whose images lie 10.0 Å apart. There, at one mean-value k-point, away from Γ, VASP relaxed ten defect structures with PBEsol, and then, with r²SCAN, the best at each charge that the defect held. A relaxation stops, often at its first step in the second functional, once it is predicted to gain under 4 meV more in the first or 8 meV in the second, and that gain is counted. One that runs out of steps may have up to 50 meV left. The size correction (after Kumagai and Oba) uses a static permittivity of 10 to 24 by axis. Of two sites it is on the one that is lowest at a charge of −1, by 0.14 eV in PBEsol. Its other charges were started only there, and on another site its levels may differ.", "Aligned by the mean electrostatic potential, HSE06's valence-band top lies 0.75 eV below r²SCAN's, and its conduction-band bottom 0.34 eV above r²SCAN's, whose gap is 2.00 eV with the supercell's settings. Unless it is said below, a deep level stays put while those edges move, so its depth changes by that edge's shift.", "At the level (0/−1) the hole is localised on a single Ag (one with 4 O neighbours). Its energy is taken from the orbital that it empties, in the distorted cell with that orbital filled, since r²SCAN would spread it out, and moves with the valence-band top from r²SCAN to HSE06. It isn't known whether the defect can turn positive, since no starting structure put a second hole into the first one's distortion.", "At a charge of −1, its 5 nearest O (at first 2.27 to 2.77 Å away) move about 0.05 Å outwards. At a charge of 0 the defect has the localised hole. 60% of its orbital is on one Ag. The Ag's 4 bonds to O, of 2.27 to 2.47 Å, change by between −0.16 and +0.23 Å. The Ag moves 0.28 Å relative to those neighbours.", "By these energies the crystal can't form from O₂ at 1000 K and 1 bar (−1.10 eV for O), so the growth that needs the least of that gas is taken, whether or not it is the best.", "At a charge of 0 the defect can capture an electron from the conduction-band bottom, which frees 2.53 eV. The atoms then move, by 6.1 amu^½ Å in mass-weighted distance, and give 0.63 eV to phonons, so the emission peaks at 1.90 eV. Of that relaxation, 0.20 eV is the correction for the cell's size, mostly for the ions' polarisation beyond it. The motion and its forces are only those within the cell. By the forces that set off that motion, the phonons' mean energy is 57 meV, and so the Huang–Rhys factor is 11. That makes the band 0.44 eV wide at half its height in the cold, and 0.50 eV at 300 K. The two states' parabolas cross 1.4 eV up, which is the classical barrier to capture without light. Any error in HSE06's gap passes into these energies. Stiff modes rule the phonons' mean energy, and far softer ones the atoms' motion, so that Huang–Rhys factor can't be trusted. The electron is taken from its band's edge, though by this method it first traps itself in this crystal, by 0.28 eV, which would lower the zero-phonon line by as much. In our tests in GaN, this method's emission peaks were 0.15 to 0.9 eV too low.", "By this method a hole also traps itself in the perfect crystal, by 0.35 eV, so no more than the rest of its depth binds it to the defect.", "With the Fermi level at the valence-band top, the formation energy is 2.47 eV at a charge of +1. By these runs that charge is never stable, and in a larger cell the defect may not keep it.", "With the Fermi level less than 1.14 eV below the conduction-band bottom its energy is below zero, so it would form until it had pushed the Fermi level back.", "Another form of this crystal is 2 meV per atom lower, so this one may be unstable to a distortion that this supercell can't hold."]}, "run_times": {"this_property": ["Our DFT code, r²SCAN single point (22 atoms, 36 k-points): 15 s on 4 vCPUs (AMD EPYC).", "Our DFT code, HSE06 single point with band energies (22 atoms, 36 k-points, bands at 2 k-points): 2.8 min on 16 vCPUs (AMD EPYC).", "Our DFT code, r²SCAN single point with band energies (22 atoms, 64 k-points, bands at 4 k-points): 10 s on 16 vCPUs (AMD EPYC).", "Our DFT code, r²SCAN DFPT Γ-point phonons, permittivity and Born charges with their ground state (22 atoms, 64 k-points, further k-points of its own for the field's response): 92 s on 16 vCPUs (AMD EPYC).", "pydefect, finite-size charge corrections, 14 runs: 2 to 6 s each on 4 vCPUs (AMD EPYC), summing to 45 s.", "Its runs, timed or not, include those on the perfect crystal, and any on an element, but not those behind its hull of competing phases."]}}